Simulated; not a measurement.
{"formula": "ZrPd2Au2", "space_group": "C2/m", "property": "plasma frequency and Fermi velocity", "method": {"name": "r²SCAN", "program": "The DFT code and BoltzTraP2 26.3.1", "known_error": "In our tests on 28 metals, its plasma frequencies missed the measured ones by 13% in the median and were mostly too high, most of all in the magnets Fe and FeSn, at 1.7 and 2.6 times the measured."}, "notes": ["BoltzTraP2 interpolated the bands from 908 irreducible k-points. The sums over the Fermi surface are at 300 K, without spin–orbit coupling. The plasma frequency is Drude's, unscreened. All electrons are taken to have one mean free path λ, which isn't calculated. Correlations that make electrons heavier are left out."], "values": {"plasma_frequency_eV": 4.02, "rms_fermi_velocity_1e5_m_per_s": 4.98, "resistivity_times_mean_free_path_1e-16_ohm_m2": 15.7, "lowest_plasma_frequency_eV": 3.55, "highest_plasma_frequency_eV": 4.49, "resistivity_times_mean_free_path_along_best_axis_1e-16_ohm_m2": 12.0, "resistivity_times_mean_free_path_along_worst_axis_1e-16_ohm_m2": 20.6}, "structure": {"cell": {"a": 9.246, "b": 3.977, "c": 9.214, "beta": 90.56}, "sites": [["Zr", "4i", 0.2456, 0, 0.2442], ["Pd", "4i", 0.3492, 0, 0.9478], ["Pd", "4i", 0.4498, 0, 0.653], ["Au", "4i", 0.052, 0, 0.8523], ["Au", "4i", 0.1489, 0, 0.5486]], "relaxed_in": "r²SCAN", "starting_structure": "a calculated one from the Open Quantum Materials Database"}, "ground_state": {"method": "r²SCAN", "program": "dft", "energy_above_hull_meV_per_atom": 0, "magnetic_order": "none"}, "notes_on_the_results": {"notes": ["The plasma frequency is 4.49 eV along b, 3.98 at 16° from the normal to the bc plane and 3.55 at 16° from c, with a root mean square of 4.02. On their own k-mesh, these sums have 0.42 states per eV and atom at the Fermi level.", "The resistivity times λ is 12.0 × 10⁻¹⁶ Ω m² along b, 16.9 at 12° from the normal to the bc plane and 20.6 at 12° from c, with a harmonic mean of 15.7."]}, "run_times": {"this_property": ["r²SCAN single point with band energies, 5 runs (10 atoms, 300 k-points): from 12 s (bands at 124 k-points) to 28 s (bands at 908 k-points) on 16 vCPUs (AMD EPYC), summing to 1.7 min.", "BoltzTraP2, band interpolation and Boltzmann transport, 3 runs (10 atoms, 5 bands): from 4 s (319 irreducible k-points) to 6 s (908 irreducible k-points) on 4 vCPUs (AMD EPYC), summing to 15 s.", "Together these used 28 vCPU-minutes."]}}